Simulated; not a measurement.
{"formula": "SrAlH5", "space_group": "Pbcm", "property": "Seebeck coefficient against doping and temperature", "of": {"carriers": "holes"}, "method": {"name": "Boltzmann equation at a constant relaxation time, on r²SCAN's bands with spin–orbit coupling", "program": "The DFT code and BoltzTraP2 26.3.1", "known_error": "In our only tests with gaps over 1 eV in r²SCAN, on three oxides and TiCoSb, whose gaps reach 2.2 eV, it fell short of all 14 measured coefficients, typically by a third. Our checks add no k-points between the lines that a note describes, so a value can occasionally be off by several times what they show, above all where many bands cross near an edge, as in a supercell."}, "notes": ["Each mass is that of one parabolic band with as many holes and the same conductivity or Seebeck coefficient.", "The values without an axis are for grains of all orientations side by side.", "While one sign of carrier conducts, the coefficient depends on how the relaxation time changes with energy, and not on its length. The second set of values has scattering in proportion to the density of states, which in doped crystals missed measurements by more, nearly always falling short, and sometimes had the wrong sign.", "Doping only moves the Fermi level in the static crystal's bands, which is crude at 10²¹ per cm³. Phonon drag and polarons are left out, and whether the crystal can be so doped or so heated isn't calculated.", "The remaining notes are on the crystal's structure and ground state.", "A real form can lie above another if it is made at high pressure or temperature. DFT can also misrank two forms, as r²SCAN puts rutile above anatase, and hcp Co above bcc.", "The gap in r²SCAN is typically 20 to 30% too narrow, by our tests."], "caution": "Some of these results are doubtful; see the notes after them.", "values": {"net_doping_per_cm3": [1e+18, 1e+19, 1e+20, 1e+21], "seebeck_coefficient_microvolt_per_K": {"300 K": [448, 257, 118, 116], "600 K": [650, 454, 284, 176], "900 K": [771, 574, 382, 216]}, "seebeck_coefficient_with_scattering_by_density_of_states_microvolt_per_K": {"300 K": [394, 203, 52, -68], "600 K": [521, 325, 143, 0], "900 K": [616, 418, 224, 57]}, "seebeck_coefficient_by_axis_microvolt_per_K": {"a": {"300 K": [443, 251, 112, 118], "600 K": [637, 442, 272, 165], "900 K": [755, 558, 366, 201]}, "b": {"300 K": [448, 256, 113, 99], "600 K": [632, 437, 264, 158], "900 K": [752, 554, 363, 202]}, "c": {"300 K": [450, 259, 125, 127], "600 K": [666, 472, 301, 190], "900 K": [787, 590, 397, 228]}}, "conductivity_over_relaxation_time_1e18_per_ohm_m_s": {"300 K": [0.043, 0.43, 3.7, 18], "600 K": [0.026, 0.26, 2.3, 16], "900 K": [0.017, 0.17, 1.6, 14]}, "conductivity_over_relaxation_time_by_axis_1e18_per_ohm_m_s": {"a": {"300 K": [0.021, 0.21, 1.7, 8.2], "600 K": [0.012, 0.12, 1.0, 6.9], "900 K": [0.0073, 0.072, 0.7, 5.6]}, "b": {"300 K": [0.05, 0.49, 4.3, 18], "600 K": [0.028, 0.28, 2.5, 15], "900 K": [0.017, 0.17, 1.6, 13]}, "c": {"300 K": [0.059, 0.59, 5.2, 29], "600 K": [0.038, 0.38, 3.5, 26], "900 K": [0.027, 0.27, 2.6, 23]}}, "fermi_level_below_the_valence_band_top_eV": {"300 K": [-0.07, 0.0, 0.1, 0.21], "600 K": [-0.23, -0.11, 0.02, 0.16], "900 K": [-0.44, -0.27, -0.09, 0.11]}, "conductivity_mass_in_electron_masses": {"300 K": [0.65, 0.66, 0.75, 1.5], "600 K": [1.1, 1.1, 1.2, 1.8], "900 K": [1.7, 1.7, 1.7, 2.0]}, "seebeck_mass_in_electron_masses": {"300 K": [0.71, 0.72, 0.95, 4.3], "600 K": [1.7, 1.7, 2.1, 3.9], "900 K": [2.9, 2.9, 3.0, 3.7]}, "highest_power_factor_over_relaxation_time_1e10_W_per_m_K2_s": {"300 K": 25, "600 K": 50, "900 K": 65}, "doping_at_that_power_factor_per_cm3": {"300 K": 1e+21, "600 K": 1e+21, "900 K": 1e+21}, "seebeck_coefficient_at_that_power_factor_microvolt_per_K": {"300 K": 116, "600 K": 176, "900 K": 216}, "gap_of_these_bands_eV": 3.4}, "structure": {"cell": {"a": 4.633, "b": 12.482, "c": 5.023}, "sites": [["Sr", "4d", 0.2227, 0.0966, 0.25], ["Al", "4d", 0.2212, 0.8358, 0.25], ["H", "4c", 0.9527, 0.25, 0], ["H", "4d", 0.0993, 0.4077, 0.25], ["H", "4d", 0.4871, 0.2617, 0.25], ["H", "8e", 0.3185, 0.5785, 0.5022]], "relaxed_in": "r²SCAN", "starting_structure": "a measured one, of the deuterated compound, from the Crystallography Open Database"}, "ground_state": {"method": "r²SCAN", "program": "dft", "energy_above_hull_meV_per_atom": 8, "magnetic_order": "none"}, "notes_on_the_results": {"notes": ["The bands have a gap of 3.40 eV, against a gap of 3.40 eV without spin–orbit coupling.", "The sums count the calculated bands' states within 1.2 eV of the band edges, with BoltzTraP2's limit on the Fermi function's argument (fd._FD_XMAX) set to 60. For the second set, our script finds the mean squared velocity at each energy in bins of 0.005 meV, on up to eight randomly shifted k-meshes.", "BoltzTraP2 interpolated the bands from 1,080 k-points that symmetry leaves distinct, and misses further points near the edges by about 1 meV. The crystal's lattice planes lie up to 12.5 Å apart, so each k-point near a band edge was put on a line of 16 across the zone, at right angles to those planes. As a check, the sums were repeated with lines of half as many, and with a Fourier series that is smoother from one line to the next, each time with other random shifts. That changes the given tables of Seebeck coefficients and conductivities by 3% or less, with a coefficient's size taken as at least 86 μV/K and at most 500.", "The highest power factor is sought among the dopings of 10¹⁷ to 10²¹ per cm³ that give the coefficient the carriers' own sign, and leave the Fermi level within 0.5 eV of the gap. At 300, 600 and 900 K it is still rising at one of those limits.", "The remaining notes are on the crystal's structure and ground state.", "The crystal lies 8 meV per atom above another structure of this formula, one from the Materials Project in space group P2_12_12_1."]}, "run_times": {"this_property": ["r²SCAN+SOC single point with band energies, 3 runs (28 atoms, 32 k-points): from 10 s (bands at 38 k-points) to 28 s (bands at 142 k-points) on 16 vCPUs, summing to 59 s.", "r²SCAN+SOC single point with band energies, 4 runs (28 atoms, 32 k-points, bands at 210 k-points): 38 to 71 s each on 16 vCPUs (Intel Xeon), summing to 3.6 min.", "BoltzTraP2, band interpolation and Boltzmann transport, 3 runs (28 atoms, 10 bands): from 10 s (569 irreducible k-points) to 26 s (1,080 irreducible k-points) on 4 vCPUs (AMD EPYC), summing to 54 s.", "Together these used 78 vCPU-minutes."]}}